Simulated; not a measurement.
{"formula": "NpZn3P3", "space_group": "P6_3/mmc", "property": "Mössbauer parameters", "of": {"nucleus": "237Np"}, "method": {"name": "r²SCAN", "program": "dft", "known_error": "In our tests its isomer shifts missed 6 measured ones by 6 mm/s on average, of a range of 92."}, "notes": ["The parameters are for atoms at rest. They are calculated with harder PAW data than usual. Velocities are for the γ ray of 59.54 keV. The coupling is eQVzz, for the ground level's tabulated quadrupole moment Q of +3886 mb (Stone, IAEA, INDC(NDS)-0833, 2021).", "The isomer shift is against NpAl₂, from the density at the nucleus by a straight line that is fitted to the measured shifts of 6 sites. So few sites, of which only one is in a metal, make the known error itself unsure. The one of Np(VI) was missed by 16 mm/s when it was left out of the fit. We haven't compared this nucleus's calculated couplings with measured ones.", "Spin–orbit coupling is left out, which can move the gradients at and beside Np. In our tests it moved some heavy elements' by next to nothing, and Bi's in Bi₂Se₃ by over half.", "The gradients are those of the magnetic state, whose order, uneven filling of the orbitals or slight distortion can give a site a gradient or an asymmetry that the structure's symmetry forbids.", "The remaining notes are on the crystal's structure and ground state.", "A partly filled 5f shell has several states in r²SCAN, and a calculation can end in one that is up to 0.1 eV per atom above the lowest, with another gap and another ranking of the magnetic orders. In our tests, r²SCAN's volumes for metals with moments on uranium, plutonium or americium ran from 6% too small to 15% too large.", "The ground state's moments on neptunium are the spins alone, without the orbital moments that spin–orbit coupling brings. The real moments on neptunium, and their order, may be quite different, and in many such metals they vanish.", "DFT can miss strong correlation in the 5f bands of neptunium, so the real states at the Fermi level may be quite different.", "r²SCAN can give a metal moments that are too large, or that the real one lacks, and can choose the wrong order."], "caution": "The crystal's structure or ground state is in some doubt; see the notes after the results.", "values": {"sites": {"Np": {"isomer_shift_mm_per_s": 17, "quadrupole_coupling_mm_per_s": null}}}, "structure": {"cell": {"a": 4, "c": 19.756}, "sites": [["Np", "2a", 0, 0, 0], ["Zn", "2c", "1/3", "2/3", 0.25], ["Zn", "4f", "1/3", "2/3", 0.6288], ["P", "2d", "1/3", "2/3", 0.75], ["P", "4f", "1/3", "2/3", 0.0859]], "relaxed_in": "r²SCAN", "starting_structure": "a guess, made by putting other elements into another crystal's structure, and relaxing or resizing it with learned potentials"}, "ground_state": {"method": "r²SCAN", "program": "dft", "energy_above_hull_meV_per_atom": 0, "magnetic_order": "ferromagnetic", "kind_of_order_is_decided_in_this_method": false}, "notes_on_the_results": {"notes": ["At Np the calculation gives a quadrupole coupling eQVzz of +26.10 mm/s, from Vzz = +13.3 along c and η = 0, with Vzz in 10²¹ V/m².", "No quadrupole coupling is given as a value, since the f shell may be partly filled, and this calculation can't be relied on for which of its orbitals are filled.", "No hyperfine field is given, since at Np it usually comes mostly from the 5f electrons' orbital moment, which needs spin–orbit coupling.", "The remaining notes are on the crystal's structure and ground state.", "The magnetic order is undecided, since the lowest states are too close to rank with confidence."]}, "run_times": {"this_property": ["r²SCAN single point with electric field gradients, 2 runs (14 atoms, spin-polarised, 800 eV cutoff): 44 s (441 k-points) and 1.9 min (1,024 k-points) on 16 vCPUs (AMD EPYC)."]}}